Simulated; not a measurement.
{"formula": "Ti8CN3", "space_group": "C2/m", "property": "electric field gradients and quadrupole couplings", "method": {"name": "r²SCAN", "program": "dft", "known_error": "In our tests on 74 crystals, none a known magnet or with a U, 83 quadrupole couplings lay typically 10% from the measured ones, but small ones can be far off, and in four salts with nearly degenerate d orbitals Fe's Mössbauer splittings were mostly 1.6 to 3 times too large."}, "notes": ["The gradients are for atoms at rest. Vzz is the tensor's principal value of largest size. A coupling is the size of eQVzz/h, for the isotope's tabulated quadrupole moment Q (Stone, IAEA, INDC(NDS)-0833, 2021). A site's number counts its element's sites in the structure's order.", "The gradients are those of the magnetic state, whose order, uneven filling of the orbitals or slight distortion can give a site a gradient or an asymmetry that the structure's symmetry forbids. Where it makes a site's atoms differ, the largest is given. An NQR line leaves out the hyperfine field of that order, which would split it."], "caution": "Some of these results are doubtful; see the notes after them.", "structure": {"cell": {"a": 9.617, "b": 6.013, "c": 7.092, "beta": 132.74}, "sites": [["Ti", "4i", 0.2124, 0, 0.6663], ["Ti", "4i", 0.2895, 0, 0.3356], ["Ti", "8j", 0.0382, 0.2514, 0.8325], ["C", "2a", 0, 0, 0], ["N", "2b", 0, 0.5, 0], ["N", "4f", 0.25, 0.25, 0.5]], "relaxed_in": "r²SCAN", "starting_structure": "a calculated one from the Alexandria database"}, "values": {"sites": {"Ti1": {"Vzz_1e21_V_per_m2": -0.64, "asymmetry": 0.06, "isotope": "49Ti", "quadrupole_coupling_size_MHz": 3.8, "highest_NQR_line_MHz": 0.814}, "Ti2": {"Vzz_1e21_V_per_m2": -1.44, "asymmetry": 0.25, "isotope": "49Ti", "quadrupole_coupling_size_MHz": 8.6, "highest_NQR_line_MHz": 1.83}, "Ti3": {"Vzz_1e21_V_per_m2": -1.45, "asymmetry": 0.25, "isotope": "49Ti", "quadrupole_coupling_size_MHz": 8.65, "highest_NQR_line_MHz": 1.84}, "C": {"Vzz_1e21_V_per_m2": 0.17, "asymmetry": 0.0}, "N1": {"Vzz_1e21_V_per_m2": -0.23, "asymmetry": 0.4, "Vzz_axis": "along b", "isotope": "14N", "quadrupole_coupling_size_MHz": 0.114, "highest_NQR_line_MHz": 0.097}, "N2": {"Vzz_1e21_V_per_m2": -0.21, "asymmetry": 0.44, "Vzz_axis": "at 42° to its shortest bond (to Ti)", "isotope": "14N", "quadrupole_coupling_size_MHz": 0.105, "highest_NQR_line_MHz": 0.09}}}, "ground_state": {"method": "r²SCAN", "program": "dft", "energy_above_hull_meV_per_atom": 37, "magnetic_order": "ferromagnetic", "kind_of_order_is_decided_in_this_method": false}, "notes_on_the_results": {"notes": ["By Löwdin's projections, N1's p orbital along the axis of Vzz holds 1.42 electrons, and the two across it 1.42 each on average; N2's p orbital along the axis of Vzz holds 1.42 electrons, and the two across it 1.42 each on average. These counts move charge from anions to cations, so they compare only between sites with like neighbours, and to about 0.03 electron. In our tests an imbalance of under 0.2 electron followed the gradient poorly.", "At Ti1, Ti2, Ti3 and C, a coarser mesh of k-points may change the gradient by up to a quarter, or by 0.04 × 10²¹ V/m² where it is small.", "The remaining notes are on the crystal's structure and ground state.", "The magnetic order is undecided, since the lowest states are too close to rank with confidence. DFT often gives a metal weak moments that the real one lacks, so this one's may not be real."]}, "run_times": {"this_property": ["r²SCAN single point with electric field gradients, 2 runs (12 atoms, spin-polarised): 33 s (576 k-points) and 41 s (1,215 k-points) on 16 vCPUs (AMD EPYC).", "r²SCAN single point (12 atoms, 576 k-points, spin-polarised): 35 s on 16 vCPUs (AMD EPYC).", "Together these used 29 vCPU-minutes."]}}